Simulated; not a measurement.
{"what": "The least recoil energy that knocks HfF₃(OH₂) off a surface, as in sputtering and in the ion step of plasma atomic layer etching", "surface": "bare amorphous HfO₂, then modified (added HF: 9 in the cell, or 7.5 per nm²)", "kick": "It's given to the group HfF₃(OH₂), led by its Hf, with ligands that it shared with its neighbours, along the outward normal. All its atoms get the same velocity, whereas a real collision usually hits one. Of a recoil of the Hf alone, only 70% would be the motion of the group as a whole, so its threshold could be quite different.", "series": "Other records change the material, its ending, the modifier, its coverage, the kicked atoms or the angle.", "method": "Born–Oppenheimer molecular dynamics in plane-wave PAW DFT, with r²SCAN in VASP, a cutoff of 400 eV and no dipole correction. It has Γ alone, Gaussian smearing of 0.08 eV, whose free energy it follows, and the PAW files F, H, Hf_pv and O.", "search": "The kicked atoms are given one common velocity, and the rest start still, at 0 K. Velocity Verlet moves them on VASP's forces, with no thermostat and a time step that keeps each move under about 0.1 Å. As bonds stretch, the electrons are solved again from spin-polarised starts, and a lower state is taken. A trial near the threshold then goes back to about where that state became the lower. The energy that it still gains is added to the outward motion of the kicked atoms and their ligands. A trial ends once the leading atom has turned back, or has come clear, with whatever it carries, by 2.5 Å more than the covalent radii's sum and at least 4 Å, or by 0.8 Å less once it's over the whole slab and pulled by under 0.2 eV/Å. One that does neither in 1.6 ps or 700 steps, or that nears the slab's next image, counts as not leaving. One that is clear counts as leaving if it has energy to spare. That is its kinetic energy along the normal, less the binding that remains and the numerical drift of the total energy, of which a hot molecule, or one with atoms that weren't kicked, is charged only its rise's share. The binding comes from the slab and the fragment calculated apart, each neutral and as it stands. Kicks are tried until one that takes it off and one that doesn't lie within 6%. That assumes that a stronger kick never does less, which can fail where the atom runs into others or can take them with it. Where that seemed likely, a weaker kick was tried too.", "limits": "This is one site and one direction, and counts only the first flight. What leaves is taken to be neutral, and the electrons stay in their lowest state that was found. Their total spin is free to change, which a real flight may be too quick for, and would then cost more. There are no vibrations, which would spread the threshold, and no spin–orbit coupling, which would lower it for a heavy open-shell atom. It isn't the ion energy at which sputtering begins, since an ion passes on only part of its energy, and that has to be turned outwards.", "check_against_measurements": "Three thresholds in r²SCAN were checked against electron-beam damage. A threshold's largest part is the energy to free an atom, which was checked by 24 elements' cohesive energies, without zero-point or spin–orbit terms. In r²SCAN those are a mean of 0.36 eV (6%) off, and the differences between elements 0.51 eV (25%), of which 94% have the right sign. The three thresholds meet the marks that were set beforehand, and those differences miss theirs, of 20%. Neither check has a surface of this sort, so it's unchecked.", "slab": "Hf₂₈F₉H₁₅O₅₉, over 119 Å². The slab was cut from a glass that the learned potential PET-MAD-S 1.6 quenched from the melt, and that r²SCAN+rVV10 relaxed to zero stress. Its lower part is held, and carries three split water molecules. That potential placed the water, and annealed the slab, and r²SCAN+rVV10 then chose among several forms. Of the surface before its modification: This is one patch of 1.2 nm² of one glass, whose sites differ from each other and from other patches'. The modified layer is the lowest, in r²SCAN+rVV10 in our DFT code, of those that learned potentials proposed after 12,848 trial structures. A plasma leaves a layer that is less ordered, and often thicker. Its lattice is r²SCAN+rVV10's, from our DFT code. Its free atoms were relaxed in r²SCAN in VASP, to a largest force of 0.04 eV/Å.", "threshold_in_r²SCAN": {"eV": 8.18, "between_eV": [7.956, 8.394], "found": "as the middle of those two kicks, to within 2.7%", "the_Hf_leaves_just_above_it_as": "HfF₃(OH)"}, "the_kicked_atoms": {"about": "In r²SCAN, before the kick. Bonds are judged by distance, up to 1.25 times the covalent radii's sum, but none is counted between a compound's cations, and only one for an H on a non-metal. Bader's charges scatter by about 0.1 e between like atoms.", "kicked_mass_Da": 253.5, "depth_of_the_Hf_under_the_highest_atom_Å": 1.45, "bonds_to_the_rest_Å": {"Hf–O": [2.13, 2.2], "Hf–F": [2.15], "F–Hf": [2.15]}, "bonds_within_the_group_Å": {"Hf–O": [2.24], "Hf–F": [1.9, 1.99, 2.08], "O–H": [0.97, 0.99]}, "Bader_charges_e": {"the_kicked_Hf": 2.75, "the_whole_group": 0.65, "mean_of_the_atoms_that_hold_it": {"F": -0.74, "Hf": 2.66, "O": -1.35}}, "the_slab's_gap_on_these_k_points_eV": 4.47}, "frozen_removal_energy": {"about": "The energy to take the kicked atoms far away with every atom frozen, theirs and the slab's, as single points on the r²SCAN structure. The slab and the free atoms are each neutral, and each the lowest that a few starting spins led to. The other methods start from r²SCAN's electronic states, and only rVV10 has long-range dispersion. Nothing relaxes, so it's more than a desorption energy.", "eV": {"r²SCAN": 10.83, "r²SCAN+rVV10": 11.22, "PBEsol": 10.47, "RPBE": 8.65, "HSE06": 10.58}, "the_methods": "agree that it costs energy", "spread_eV": 2.57, "spread_%_of_r²SCAN's": 23.7, "moments_in_r²SCAN_μB": {"free HfF₃(OH₂)": 1, "the slab that is left": 0.98}}, "trials_in_r²SCAN": [{"kick_eV": 6.763, "outcome": "the Hf turned back", "after_fs": 390, "steps_calculated": 260, "highest_rise_of_the_group's_centre_Å": 2.13, "drift_of_the_total_energy_%_of_the_kick": 8.0}, {"kick_eV": 7.956, "outcome": "HfF₃(OH) hadn't come clear when the time ran out, though any bonds to the slab were stretched far or broken", "kicked_atoms_that_the_Hf_left_behind": ["H₂O"], "after_fs": 1023, "steps_calculated": 701, "highest_rise_of_the_group's_centre_Å": 6.09, "drift_of_the_total_energy_%_of_the_kick": 18.0}, {"kick_eV": 8.394, "outcome": "HfF₃(OH) leaves", "kicked_atoms_that_the_Hf_left_behind": ["H₂O"], "after_fs": 462, "steps_calculated": 319, "highest_rise_of_the_group's_centre_Å": 4.26, "binding_that_remains_eV": 0.08, "spare_eV": 0.24, "drift_of_the_total_energy_%_of_the_kick": 8.8}, {"kick_eV": 13.99, "outcome": "HfF₃(OH) leaves", "kicked_atoms_that_the_Hf_left_behind": ["H"], "after_fs": 247, "steps_calculated": 187, "highest_rise_of_the_group's_centre_Å": 5.05, "kinetic_energy_along_the_normal_eV": 3.16, "binding_that_remains_eV": -0.05, "spare_eV": 2.98, "drift_of_the_total_energy_%_of_the_kick": 5.4}, {"kick_eV": 15.46, "outcome": "HfF₃(OH) leaves", "kicked_atoms_that_the_Hf_left_behind": ["H"], "after_fs": 253, "steps_calculated": 195, "highest_rise_of_the_group's_centre_Å": 5.61, "kinetic_energy_along_the_normal_eV": 3.2, "binding_that_remains_eV": 0.17, "spare_eV": 2.81, "drift_of_the_total_energy_%_of_the_kick": 4.4}], "the_slowest_flight_that_left": {"about": "In r²SCAN, after the kick of 8.394 eV. The rise, the kinetic energy and the pull are along the normal, for the centre of mass of the kicked atoms with any ligands that hung on them, less any that have broken away. Their moment is that within the PAW spheres, which hold only part of it.", "columns": ["fs", "rise_Å", "kinetic_energy_eV", "the_cell's_potential_energy_eV", "pull_back_eV_per_Å", "moment_μB"], "rows": [[20.8, 0.51, 6.77, 1.4, 4.7, 0.0], [46.3, 1.03, 4.36, 3.34, 4.31, 0.0], [76.3, 1.5, 2.5, 4.16, 3.42, 0.0], [119.8, 2.0, 1.19, 5.15, 2.25, 0.0], [182.8, 2.51, 0.61, 6.07, 1.64, 0.0], [268.67, 3.0, 0.36, 5.27, -0.22, 0.0], [374.23, 3.5, 0.29, 5.8, -0.54, 0.0], [454.69, 4.21, 0.45, 5.35, 0.07, 0.0]], "hardest_pull_eV_per_Å": 4.86, "at_a_rise_of_Å": 0.61, "as_HfF₃(OH)_comes_clear": {"angle_from_the_normal_deg": 8, "kinetic_energy_of_its_sideways_motion_eV": 0.01, "kinetic_energy_of_its_rotation_and_vibration_eV": 0.79, "kinetic_energy_of_the_slab_eV": 2.64, "largest_move_of_an_atom_of_the_slab_Å": 5.76}}, "tests_of_the_method": {"The frozen removal energy in r²SCAN on a shifted 2×2 mesh": {"eV": 10.83, "difference_eV": 0.0, "difference_%": 0.0}}, "structure": {"about": "In Å, with atoms counted from 0.", "cell": [[11.045, 0.0, 0.0], [-0.301, 10.819, 0.0], [0.0, 0.0, 27.6]], "symbols": ["O", "O", "O", "Hf", "Hf", "O", "O", "O", "Hf", "O", "Hf", "Hf", "O", "O", "O", "O", "O", "Hf", "O", "Hf", "Hf", "O", "O", "O", "O", "O", "O", "Hf", "O", "O", "Hf", "O", "Hf", "Hf", "O", "Hf", "O", "O", "O", "Hf", "O", "H", "H", "O", "H", "H", "O", "H", "H", "O", "Hf", "O", "O", "O", "O", "O", "Hf", "Hf", "O", "O", "Hf", "O", "O", "Hf", "O", "O", "O", "O", "Hf", "O", "Hf", "O", "Hf", "O", "O", "O", "O", "Hf", "O", "Hf", "O", "Hf", "Hf", "O", "O", "O", "O", "Hf", "O", "O", "O", "O", "Hf", "F", "F", "F", "H", "F", "F", "F", "H", "H", "F", "H", "H", "F", "F", "H", "H", "H", "H"], "positions": [[4.261, 1.958, 4.916], [9.528, 8.735, 4.066], [10.165, 4.413, 4.75], [1.026, 4.792, 4.981], [-0.088, 9.996, 4.558], [4.146, 7.474, 2.655], [6.901, 8.256, 4.61], [1.971, 3.436, 3.627], [3.057, 7.979, 4.209], [5.046, 4.194, 6.951], [2.333, 1.742, 4.914], [5.618, 2.347, 6.356], [9.872, 0.572, 5.287], [7.57, 2.533, 5.751], [1.544, 9.102, 3.87], [0.983, 5.385, 6.872], [2.018, 6.307, 4.3], [8.725, 8.243, 5.782], [9.403, 6.454, 6.39], [8.717, 4.309, 6.109], [5.617, 9.168, 6.042], [10.53, 9.066, 6.431], [4.279, 2.08, 8.061], [5.564, 0.263, 6.567], [1.72, 0.124, 5.932], [3.958, 7.954, 6.117], [6.887, 7.56, 6.973], [8.797, 1.012, 6.78], [7.66, 9.826, 6.836], [9.74, 2.813, 7.216], [-0.152, 6.857, 7.828], [7.726, 4.499, 7.956], [0.732, 10.249, 7.7], [0.517, 3.438, 7.92], [1.548, 3.061, 6.13], [6.206, 5.764, 7.69], [1.466, 8.172, 7.661], [6.846, 1.814, 8.203], [5.192, 9.052, 8.168], [3.387, 7.977, 8.179], [6.962, 5.309, 5.578], [6.879, 6.044, 4.958], [6.892, 8.544, 3.691], [1.034, 0.885, 3.479], [0.503, 1.544, 3.021], [2.618, 3.776, 3.006], [4.565, 9.685, 4.312], [4.377, 10.627, 4.22], [3.936, 6.808, 2.0], [4.213, 6.125, 8.369], [4.021, 3.948, 8.828], [9.36, 8.072, 8.726], [10.007, 0.154, 8.2], [10.319, 5.044, 8.624], [5.794, 4.151, 9.796], [2.832, 10.182, 8.558], [5.199, 0.321, 8.656], [7.322, 8.714, 8.758], [1.004, 1.487, 8.355], [3.749, 3.048, 10.782], [7.574, 3.123, 9.545], [-0.083, 3.101, 10.216], [0.369, 6.903, 9.952], [5.4, 3.355, 11.881], [6.748, 6.845, 9.452], [0.434, 9.833, 9.697], [4.384, 0.227, 10.556], [6.653, 10.465, 9.566], [10.749, 1.004, 9.947], [8.35, 4.677, 10.765], [10.314, 5.138, 10.597], [8.859, 1.674, 10.163], [2.267, 10.103, 10.676], [2.057, 4.022, 9.158], [6.626, 2.024, 11.09], [7.94, 8.705, 10.786], [2.912, 8.13, 10.223], [10.033, 8.551, 10.647], [6.158, 5.27, 12.274], [7.45, 6.586, 11.311], [4.708, 1.52, 12.795], [7.626, 10.993, 11.265], [6.356, 0.972, 14.143], [1.533, 1.104, 11.042], [9.607, 10.47, 11.307], [6.54, -0.547, 12.657], [0.967, 4.993, 11.699], [1.806, 3.119, 11.145], [9.453, 6.794, 11.597], [4.302, 4.034, 13.777], [4.509, 10.244, 14.643], [0.782, 8.565, 11.909], [1.986, 6.772, 11.421], [3.109, -0.816, 12.604], [2.071, 2.943, 13.098], [7.34, 0.251, 15.595], [5.716, 5.693, 13.027], [6.655, 2.952, 13.586], [3.531, 5.594, 11.081], [5.193, 1.964, 15.41], [4.653, 3.487, 14.518], [3.807, 1.532, 13.151], [2.483, 7.045, 13.245], [4.012, 10.434, 15.451], [3.87, 10.033, 13.921], [6.652, 7.636, 12.791], [8.238, 1.117, 13.12], [0.879, 8.821, 12.837], [4.659, 0.629, 11.427], [6.483, -1.516, 12.797], [3.338, 3.846, 13.747]], "held_atoms": [0, 1, 2, 3, 4, 5, 6, 7, 8, 9, 10, 11, 12, 13, 14, 15, 16, 17, 18, 19, 20, 21, 22, 23, 24, 25, 26, 27, 28, 29, 30, 31, 32, 33, 34, 35, 36, 37, 38, 39, 40, 41, 42, 43, 44, 45, 46, 47, 48], "kicked_atoms": [82, 90, 103, 104, 95, 99, 97], "direction_of_the_kick": [0, 0, 1], "moves_of_over_0.2_Å_by_the_end_of_the_trial_at_8.394_eV": {"Hf 50": [-0.11, 0.07, -0.2], "O 54": [-0.06, 0.2, -0.26], "O 58": [0.12, 0.11, 0.14], "O 59": [0.06, -0.05, -0.36], "Hf 63": [-0.03, 0.35, -0.5], "Hf 68": [0.18, 0.1, 0.1], "O 73": [-0.07, 0.2, -0.02], "O 74": [0.08, 0.37, -0.01], "O 78": [-0.05, 0.25, -0.12], "O 80": [0.45, 1.49, 5.3], "Hf 82": [-0.13, 0.5, 4.39], "O 83": [0.08, 0.13, 0.17], "O 85": [-0.22, -0.07, -0.36], "Hf 87": [0.12, 0.14, -0.11], "O 89": [0.91, -0.66, -0.18], "O 90": [2.56, 3.34, 0.13], "F 93": [0.19, -0.49, -0.13], "F 94": [0.77, 0.47, -0.27], "F 95": [0.64, 1.88, 3.12], "H 96": [0.0, 0.27, -0.11], "F 97": [-0.71, -2.25, 6.66], "F 99": [0.61, -1.7, 1.74], "H 100": [1.37, -0.4, -0.43], "H 101": [0.55, 1.76, 5.4], "F 102": [0.02, -0.3, 0.1], "H 103": [3.31, 2.43, -1.32], "H 104": [3.68, 4.38, 0.68], "F 105": [-0.04, 0.18, -0.09], "F 106": [0.07, 0.02, -0.4], "H 108": [0.77, -0.98, 0.53], "H 109": [-0.2, 0.0, -0.11], "H 110": [1.02, -0.61, 0.29]}}, "run_times": ["r²SCAN relaxation in VASP (111 atoms): 446 s on 32 vCPUs (AMD EPYC).", "single point in VASP (r²SCAN), 7 runs (104 to 111 atoms): 179 to 774 s each on 32 vCPUs (AMD EPYC, Intel Xeon).", "single points of a free atom or molecule in VASP, in several spin states (r²SCAN), 4 runs (6 to 7 atoms): 150 to 232 s each on 16 vCPUs (AMD EPYC, Intel Xeon).", "a leg of a r²SCAN trajectory in VASP, 21 runs (111 atoms): 1,169 to 4,826 s each on 32 vCPUs (AMD EPYC, Intel Xeon).", "single points in VASP (r²SCAN, r²SCAN+rVV10, PBEsol, RPBE), 2 runs (104 to 111 atoms): 221 to 763 s each on 32 vCPUs (AMD EPYC, Intel Xeon).", "single points of a free atom or molecule in VASP, in several spin states (r²SCAN, r²SCAN+rVV10, PBEsol, RPBE) (7 atoms): 170 s on 16 vCPUs (AMD EPYC).", "r²SCAN single point in VASP, with Bader's charges by critic2 (111 atoms): 283 s on 32 vCPUs (AMD EPYC).", "single points in VASP (r²SCAN, HSE06), 2 runs (104 to 111 atoms): 1,145 to 1,469 s each on 32 vCPUs (AMD EPYC).", "single points of a free atom or molecule in VASP, in several spin states (r²SCAN, HSE06) (7 atoms): 200 s on 16 vCPUs (Intel Xeon)."]}